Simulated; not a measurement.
{"series": "GaN with 8 Be on cation sites and 8 X on cation sites, in a cell of 48 formula units, stress-free", "what_changes": "the element X", "about": "These values are gathered from the members' own records, and the series may have further members that aren't given here. A pair of members is compared in the methods that have both. The methods disagree on it if two put it in opposite orders, each by more than any stated margin, and it's otherwise too close to tell if one is within that margin. Signs are counted likewise. A percentage is null where the mean size is within the margin. Agreement between methods doesn't show that they're right.", "quantities": [{"quantity": "the rock salt phase's energy over the wurtzite phase's, in meV per formula unit", "methods_and_checks": ["DFT, from structures that the learned potential PET-MAD proposed. Each semilocal functional has its own relaxations, and any other method is a single point on those of r²SCAN+rVV10. Rock salt's cations are always quasi-random. The nearest checks against measurements follow, for r²SCAN+rVV10. The dopant's share past which rock salt is lower than wurtzite, against where it first appears in films: 33% off on 4 values (mark 25%). This missed our marks. It's 49% against 35 to 40% in AlScN, 37% against 58% in ZnMgO, and 19% against 30% in AlCrN."], "members": [{"member": "Ti", "r²SCAN+rVV10": 614.8, "r²SCAN": 654.6, "PBEsol": 581.0, "LDA": 585.8, "HSE06": 656.6}, {"member": "Zr", "note": "Its own record lists a doubt. In r²SCAN, the rock salt phase distorted past our own limit of 0.40 Å rms.", "r²SCAN+rVV10": 553.0, "PBEsol": 519.8, "LDA": 526.3, "HSE06": 584.4}, {"member": "Hf", "note": "Its own record lists a doubt. In r²SCAN, the rock salt phase distorted past our own limit of 0.40 Å rms.", "r²SCAN+rVV10": 554.1, "PBEsol": 525.2, "LDA": 534.4, "HSE06": 586.1}, {"member": "Si", "r²SCAN+rVV10": 880.6, "r²SCAN": 918.1, "PBEsol": 811.2, "LDA": 827.3, "HSE06": 905.5}, {"member": "Ge", "note": "Its own record lists a doubt. In r²SCAN, the rock salt phase distorted past our own limit of 0.40 Å rms.", "r²SCAN+rVV10": 871.5, "PBEsol": 820.2, "LDA": 837.9, "HSE06": 913.6}, {"member": "Sn", "note": "No value, as the rock salt phase distorted past our own limit of 0.40 Å rms."}], "agreement": {"margin": 2.0, "all methods": {"on_each_member's_sign": {"agree": 5, "disagree": 0}, "on_each_pair's_order": {"agree": 8, "disagree": 1, "too_close_to_tell": 1}}, "PBEsol against r²SCAN+rVV10": {"on_each_member's_sign": {"agree": 5, "disagree": 0}, "on_each_pair's_order": {"agree": 8, "disagree": 1, "too_close_to_tell": 1}, "mean_difference": -43.3, "mean_absolute_difference_as_percent_of_the_mean_size": 6.2, "mean_absolute_difference_in_changes_between_members_as_percent_of_their_mean_size": 10.2}, "LDA against r²SCAN+rVV10": {"on_each_member's_sign": {"agree": 5, "disagree": 0}, "on_each_pair's_order": {"agree": 8, "disagree": 1, "too_close_to_tell": 1}, "mean_difference": -32.5, "mean_absolute_difference_as_percent_of_the_mean_size": 4.7, "mean_absolute_difference_in_changes_between_members_as_percent_of_their_mean_size": 7.6}, "HSE06 against r²SCAN+rVV10": {"on_each_member's_sign": {"agree": 5, "disagree": 0}, "on_each_pair's_order": {"agree": 8, "disagree": 1, "too_close_to_tell": 1}, "mean_difference": 34.4, "mean_absolute_difference_as_percent_of_the_mean_size": 5.0, "mean_absolute_difference_in_changes_between_members_as_percent_of_their_mean_size": 4.6}, "r²SCAN against r²SCAN+rVV10": {"on_each_member's_sign": {"agree": 2, "disagree": 0}, "on_each_pair's_order": {"agree": 1, "disagree": 0}, "mean_difference": 38.7, "mean_absolute_difference_as_percent_of_the_mean_size": 5.2, "mean_absolute_difference_in_changes_between_members_as_percent_of_their_mean_size": 0.9}}}, {"quantity": "the wurtzite phase's gap, in eV", "methods_and_checks": ["DFT, from structures that the learned potential PET-MAD proposed. Each semilocal functional has its own relaxations, and any other method is a single point on those of r²SCAN+rVV10. The gap counts a defect's level. The nearest checks against measurements follow. The HSE06 gap, against AlScN, AlBN, AlYN and ZnMgO films: 12% off on 13 values (mark 10%); the changes are 39% off; 7 of 8 go the right way. This missed our marks."], "members": [{"member": "Ti", "r²SCAN+rVV10": 1.97, "r²SCAN": 1.99, "PBEsol": 1.68, "LDA": 1.64, "HSE06": 2.82}, {"member": "Zr", "r²SCAN+rVV10": 2.49, "r²SCAN": 2.51, "PBEsol": 2.05, "LDA": 2.15, "HSE06": 3.26}, {"member": "Hf", "r²SCAN+rVV10": 2.5, "r²SCAN": 2.5, "PBEsol": 2.04, "LDA": 2.2, "HSE06": 3.28}, {"member": "Si", "r²SCAN+rVV10": 2.69, "r²SCAN": 2.69, "PBEsol": 2.17, "LDA": 2.39, "HSE06": 3.58}, {"member": "Ge", "r²SCAN+rVV10": 2.15, "r²SCAN": 2.15, "PBEsol": 1.67, "LDA": 1.86, "HSE06": 3.04}, {"member": "Sn", "r²SCAN+rVV10": 1.49, "r²SCAN": 1.49, "PBEsol": 1.07, "LDA": 1.19, "HSE06": 2.3}], "agreement": {"margin": 0.03, "all methods": {"on_each_member's_sign": {"agree": 6, "disagree": 0}, "on_each_pair's_order": {"agree": 13, "disagree": 0, "too_close_to_tell": 2}}, "r²SCAN against r²SCAN+rVV10": {"on_each_member's_sign": {"agree": 6, "disagree": 0}, "on_each_pair's_order": {"agree": 14, "disagree": 0, "too_close_to_tell": 1}, "mean_difference": 0.00667, "mean_absolute_difference_as_percent_of_the_mean_size": 0.3, "mean_absolute_difference_in_changes_between_members_as_percent_of_their_mean_size": 2.0}, "PBEsol against r²SCAN+rVV10": {"on_each_member's_sign": {"agree": 6, "disagree": 0}, "on_each_pair's_order": {"agree": 13, "disagree": 0, "too_close_to_tell": 2}, "mean_difference": -0.435, "mean_absolute_difference_as_percent_of_the_mean_size": 19.6, "mean_absolute_difference_in_changes_between_members_as_percent_of_their_mean_size": 17.0}, "LDA against r²SCAN+rVV10": {"on_each_member's_sign": {"agree": 6, "disagree": 0}, "on_each_pair's_order": {"agree": 14, "disagree": 0, "too_close_to_tell": 1}, "mean_difference": -0.31, "mean_absolute_difference_as_percent_of_the_mean_size": 14.0, "mean_absolute_difference_in_changes_between_members_as_percent_of_their_mean_size": 4.3}, "HSE06 against r²SCAN+rVV10": {"on_each_member's_sign": {"agree": 6, "disagree": 0}, "on_each_pair's_order": {"agree": 14, "disagree": 0, "too_close_to_tell": 1}, "mean_difference": 0.832, "mean_absolute_difference_as_percent_of_the_mean_size": 37.5, "mean_absolute_difference_in_changes_between_members_as_percent_of_their_mean_size": 12.2}}}, {"quantity": "the barrier to uniform reversal by the layered hexagonal structure, in meV per formula unit", "methods_and_checks": ["DFT, from structures that the learned potential PET-MAD proposed. Each semilocal functional has its own relaxations, and any other method is a single point on those of r²SCAN+rVV10. A barrier is its top over the starting state, so it leaves out the larger climb from any lower structure on the way. Barriers have no measured values. The nearest checks against measurements follow, for r²SCAN+rVV10. The steepest slope of a uniform reversal's energy against its polarisation, in stress-free cells, against alloy films' coercive fields: 4.0 times as large on 9 values (mark 50%). This missed our marks. In clamped AlScN it's 6 times. Films switch by nuclei and moving walls. That slope's relative changes, against those of coercive fields: the changes are 39% off; 12 of 14 go the right way. This met our marks."], "members": [{"member": "Ti", "r²SCAN+rVV10": 311.1, "r²SCAN": 316.0, "PBEsol": 290.8, "LDA": 298.9, "HSE06": 313.4}, {"member": "Zr", "r²SCAN+rVV10": 291.8, "r²SCAN": 294.0, "PBEsol": 273.7, "LDA": 284.6, "HSE06": 287.8}, {"member": "Hf", "r²SCAN+rVV10": 295.5, "r²SCAN": 298.4, "PBEsol": 278.8, "LDA": 289.7, "HSE06": 292.3}, {"member": "Si", "r²SCAN+rVV10": 489.7, "r²SCAN": 491.2, "PBEsol": 459.9, "LDA": 476.4, "HSE06": 485.7}, {"member": "Ge", "r²SCAN+rVV10": 469.7, "r²SCAN": 470.3, "PBEsol": 444.9, "LDA": 462.0, "HSE06": 466.8}, {"member": "Sn", "r²SCAN+rVV10": 396.7, "r²SCAN": 396.4, "PBEsol": 381.7, "LDA": 397.5, "HSE06": 395.1}], "agreement": {"margin": 2.0, "all methods": {"on_each_member's_sign": {"agree": 6, "disagree": 0}, "on_each_pair's_order": {"agree": 15, "disagree": 0}}, "r²SCAN against r²SCAN+rVV10": {"on_each_member's_sign": {"agree": 6, "disagree": 0}, "on_each_pair's_order": {"agree": 15, "disagree": 0}, "mean_difference": 1.97, "mean_absolute_difference_as_percent_of_the_mean_size": 0.6, "mean_absolute_difference_in_changes_between_members_as_percent_of_their_mean_size": 2.1}, "PBEsol against r²SCAN+rVV10": {"on_each_member's_sign": {"agree": 6, "disagree": 0}, "on_each_pair's_order": {"agree": 15, "disagree": 0}, "mean_difference": -20.8, "mean_absolute_difference_as_percent_of_the_mean_size": 5.5, "mean_absolute_difference_in_changes_between_members_as_percent_of_their_mean_size": 6.3}, "LDA against r²SCAN+rVV10": {"on_each_member's_sign": {"agree": 6, "disagree": 0}, "on_each_pair's_order": {"agree": 15, "disagree": 0}, "mean_difference": -7.57, "mean_absolute_difference_as_percent_of_the_mean_size": 2.1, "mean_absolute_difference_in_changes_between_members_as_percent_of_their_mean_size": 5.6}, "HSE06 against r²SCAN+rVV10": {"on_each_member's_sign": {"agree": 6, "disagree": 0}, "on_each_pair's_order": {"agree": 15, "disagree": 0}, "mean_difference": -2.23, "mean_absolute_difference_as_percent_of_the_mean_size": 0.8, "mean_absolute_difference_in_changes_between_members_as_percent_of_their_mean_size": 2.4}}}, {"quantity": "the barrier on the lowest free path found, in meV per formula unit", "methods_and_checks": ["DFT, from structures that the learned potential PET-MAD proposed. Each semilocal functional has its own relaxations, and any other method is a single point on those of r²SCAN+rVV10. A barrier is its top over the starting state, so it leaves out the larger climb from any lower structure on the way. On a free path the rows of atoms needn't reverse in step, so its barrier depends on the cell's size. The main method is r²SCAN+rVV10. The other methods have only the saddle that is highest in the main one. Barriers have no measured values. The nearest checks against measurements follow, for r²SCAN+rVV10. The steepest slope of a uniform reversal's energy against its polarisation, in stress-free cells, against alloy films' coercive fields: 4.0 times as large on 9 values (mark 50%). This missed our marks. In clamped AlScN it's 6 times. Films switch by nuclei and moving walls. That slope's relative changes, against those of coercive fields: the changes are 39% off; 12 of 14 go the right way. This met our marks."]}, {"quantity": "the polarisation that reverses by the layered hexagonal structure, in μC/cm²", "methods_and_checks": ["DFT, from structures that the learned potential PET-MAD proposed. Each semilocal functional has its own relaxations, and any other method is a single point on those of r²SCAN+rVV10. The nearest checks against measurements follow, for r²SCAN+rVV10. The polarisation, against the remanent one of AlScN, AlBN, AlYN, AlGdN, GaScN and ZnMgO films: 7% off on 15 values (mark 10%); the changes are 37% off; 6 of 6 go the right way. This met our marks."], "members": [{"member": "Ti", "r²SCAN+rVV10": 134.1, "r²SCAN": 133.6, "PBEsol": 133.9, "LDA": 136.3}, {"member": "Zr", "r²SCAN+rVV10": 123.4, "r²SCAN": 123.1, "PBEsol": 123.0, "LDA": 124.9}, {"member": "Hf", "r²SCAN+rVV10": 125.0, "r²SCAN": 124.8, "PBEsol": 124.8, "LDA": 127.0}, {"member": "Si", "r²SCAN+rVV10": 142.4, "r²SCAN": 141.7, "PBEsol": 142.1, "LDA": 144.9}, {"member": "Ge", "r²SCAN+rVV10": 140.0, "r²SCAN": 139.3, "PBEsol": 139.7, "LDA": 142.5}, {"member": "Sn", "r²SCAN+rVV10": 133.7, "r²SCAN": 133.0, "PBEsol": 133.5, "LDA": 136.2}], "agreement": {"margin": 0.3, "all methods": {"on_each_member's_sign": {"agree": 6, "disagree": 0}, "on_each_pair's_order": {"agree": 14, "disagree": 0, "too_close_to_tell": 1}}, "r²SCAN against r²SCAN+rVV10": {"on_each_member's_sign": {"agree": 6, "disagree": 0}, "on_each_pair's_order": {"agree": 15, "disagree": 0}, "mean_difference": -0.517, "mean_absolute_difference_as_percent_of_the_mean_size": 0.4, "mean_absolute_difference_in_changes_between_members_as_percent_of_their_mean_size": 2.8}, "PBEsol against r²SCAN+rVV10": {"on_each_member's_sign": {"agree": 6, "disagree": 0}, "on_each_pair's_order": {"agree": 15, "disagree": 0}, "mean_difference": -0.267, "mean_absolute_difference_as_percent_of_the_mean_size": 0.2, "mean_absolute_difference_in_changes_between_members_as_percent_of_their_mean_size": 1.0}, "LDA against r²SCAN+rVV10": {"on_each_member's_sign": {"agree": 6, "disagree": 0}, "on_each_pair's_order": {"agree": 14, "disagree": 0, "too_close_to_tell": 1}, "mean_difference": 2.2, "mean_absolute_difference_as_percent_of_the_mean_size": 1.7, "mean_absolute_difference_in_changes_between_members_as_percent_of_their_mean_size": 4.8}}}]}